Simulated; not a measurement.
{"formula": "Fe7Co", "space_group": "C2/m", "property": "surface energy and work function", "of": {"face": "(0 1 0)", "termination": "Fe7Co, with Fe7Co at 2.01 Å beneath it as cut"}, "method": {"name": "r²SCAN on a slab", "program": "dft", "known_error": "In our r²SCAN tests on four faces of Fe and Ni, work functions were 0.25 to 1.0 eV too low, and Fe's mean surface energy matched measurement; other magnets' are untested."}, "notes": ["The slab was started in the crystal's magnetic order, and no other was tried at the face.", "The surface stress is rough: in our test on one face of a metal, it went from 0.8 to 1.9 N/m with the mesh and the thickness.", "The moments are sizes, for each element's outermost atoms, however deep those lie. Each is within a sphere whose radius is about 0.4 of its atom's shortest bond, so a change in that bond at the face changes the value by that alone.", "The cut breaks 52.0 Fe–Fe (2.45 to 2.86 Å) and 17.3 Fe–Co (2.45 to 2.88 Å) bonds per nm², for the two new faces together.", "The slab is bare and stoichiometric. A learned potential (PET-OMat) chose its cut and starting positions, from which r²SCAN relaxed it. A reconstruction may have been missed, and no other thickness was tried.", "The remaining notes are on the crystal's structure and ground state.", "r²SCAN puts the magnetic metals Cr, Fe and Co too low in energy beside many of their compounds, so one that has been made can seem unstable, most of all where that element is among its competing phases.", "r²SCAN can give a metal moments that are too large, or that the real one lacks, and can choose the wrong order."], "values": {"surface_energy_J_per_m2": 2.58, "work_function_eV": 4.89, "tensile_surface_stress_averaged_over_directions_N_per_m": 2.0, "outer_atoms_move_out_from_slab_middle_A": {"Fe": -0.01, "Co": -0.12}, "moment_within_spheres_of_topmost_atoms_μB": {"Fe": 2.97, "Co": 1.94}, "their_moment_within_spheres_in_the_crystal_μB": {"Fe": 2.8, "Co": 1.93}}, "structure": {"cell": {"a": 8.582, "b": 4.017, "c": 5.716, "beta": 109.66}, "sites": [["Fe", "2a", 0, 0, 0], ["Fe", "4i", 0.2452, 0, 0.3746], ["Fe", "4i", 0.2484, 0, 0.8719], ["Fe", "4i", 0.5008, 0, 0.7469], ["Co", "2c", 0, 0, 0.5]], "relaxed_in": "r²SCAN", "starting_structure": "a calculated one from the Alexandria database", "slab": {"atoms": 48, "thickness_A": 12.1, "surface_cell": {"a": 5.72, "b": 8.56, "gamma": 109.3}}}, "ground_state": {"method": "r²SCAN", "program": "dft", "energy_above_hull_meV_per_atom": 5, "magnetic_order": "ferromagnetic"}, "run_times": {"this_property": ["The learned potential PET-OMat, first guess at the structure, which DFT may not use (8 atoms): 11 s on 4 vCPUs (AMD EPYC).", "The learned potential PET-OMat, screening and relaxations of candidate slabs, 3 runs (at most 96 atoms): from 40 s (1 face) to 3.7 min (17 faces) on 16 vCPUs (AMD EPYC), summing to 5.2 min.", "r²SCAN relaxation in a fixed cell, 5 runs (spin-polarised, cell with vacuum): from 46 s (16 atoms, 81 k-points, 5 steps) to 2.9 min (48 atoms, 35 k-points, 4 steps) on 16 vCPUs (AMD EPYC), summing to 9.7 min.", "r²SCAN single point, 9 runs (spin-polarised): from 43 s (8 atoms, 2,548 k-points) to 4.5 min (48 atoms, 72 k-points, cell with vacuum) on 16 vCPUs (AMD EPYC), summing to 17 min.", "Together these used 8.5 vCPU-hours.", "These runs were for 5 cuts of its faces together."]}}